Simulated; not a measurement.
{"formula": "Hf5NbSi4", "space_group": "P4/m", "property": "relaxed structure and formation energy", "method": {"name": "r²SCAN", "program": "dft", "known_error": "On alloys and other crystals with few anions or none in our tests, it missed measured formation enthalpies by 0.05 eV per atom and volumes by 1.5% on average. Its competing phases and elements may have used any of our builds. Put on one zero, their energies agreed within 0.13 meV per atom in nine of ten, but about one magnetic run in fifty ended in another state."}, "notes": ["A learned potential took the relaxation's first steps, and DFT finished it. No distortion of lower symmetry was looked for, except any that an order of spins or orbitals brings, so the crystal may be unstable against one.", "The values with spin–orbit coupling rest on a further run, with no atom moved. All the others leave it out.", "The hull is built from a list of measured and predicted phases of these elements, in the same method. Most of those were relaxed by a learned potential and then loosely by DFT, which in a few left the potential's cell as it was.", "In our tests the cohesive energies of 22 transition metals missed by 0.4 eV per atom on average, and a compound carries its elements' errors in proportion.", "The states at the Fermi level are averaged over about 0.1 eV.", "A label such as Hf1 counts that element's sites, in the structure's order.", "The formation energy is relative to hcp Hf, bcc Nb and diamond Si.", "Our list of phases has no other structure of this formula, so none was compared."], "structure": {"cell": {"a": 6.909, "c": 3.682}, "sites": [["Hf", "1a", 0, 0, 0], ["Hf", "4k", 0.179, 0.3298, 0.5], ["Nb", "1c", 0.5, 0.5, 0], ["Si", "4j", 0.1244, 0.6236, 0]], "relaxed_in": "r²SCAN", "before_relaxation": {"source": "a calculated one, made by putting other elements into a structure from the Materials Project or the Crystallography Open Database and relaxing it with the learned potential PET-OMat", "space_group": "P4/m", "cell": {"a": 6.913, "c": 3.714}, "sites": [["Hf", "1a", 0, 0, 0], ["Hf", "4k", 0.1786, 0.3286, 0.5], ["Nb", "1c", 0.5, 0.5, 0], ["Si", "4j", 0.1241, 0.6242, 0]]}}, "values": {"formation_energy_eV_per_atom": -0.85, "energy_above_hull_meV_per_atom": 3, "cohesive_energy_eV_per_atom": 6.54, "band_gap_eV": 0.0, "states_at_fermi_level_per_eV_per_atom": 0.52, "unenhanced_sommerfeld_coefficient_mJ_per_K2_per_mol_of_atoms": 1.23, "density_g_per_cm3": 10.37, "volume_Å3_per_atom": 17.57, "magnetic_order": "none", "formation_energy_with_spin_orbit_eV_per_atom": -0.853, "band_gap_with_spin_orbit_eV": 0.0, "states_at_fermi_level_with_spin_orbit_per_eV_per_atom": 0.53, "dimensions_of_bonding": 3, "is_polar": false, "nearest_neighbours_Å": {"Si–Si": 2.42, "Hf–Si": 2.69, "Nb–Si": 2.73}, "neighbours": {"Hf1": "4 Si at 2.74 Å and 10 Hf (8 at 3.18 and 2 at 3.68 Å)", "Hf2": "6 Si (2 at 2.69, 2 at 2.77 and 2 at 2.81 Å), 2 Nb at 3.11 Å and 9 Hf at 3.18 to 3.68 Å", "Nb": "4 Si at 2.73 Å and 8 Hf at 3.11 Å [distorted cuboctahedron]", "Si": "1 Si at 2.42 Å, 7 Hf at 2.69 to 2.81 Å and 1 Nb at 2.73 Å"}, "shortest_distances_of_other_pairs_Å": {"Nb–Nb": 3.68}, "lowest_mixture_of_other_formulas": [{"formula": "Hf3Si2", "space_group": "P4/mbm", "share_of_atoms": 0.5, "formation_energy_eV_per_atom": -0.843, "structure_is_from": "the Materials Project"}, {"formula": "Hf2NbSi2", "space_group": "P4/mbm", "share_of_atoms": 0.5, "formation_energy_eV_per_atom": -0.863, "structure_is_from": "OQMD"}], "energy_above_that_mixture_meV_per_atom": 3}, "notes_on_the_results": {"notes": ["No lower state came from starting with parallel spins."]}, "run_times": {"relaxation_and_ground_state": ["The learned potential PET-MAD, first guess at the structure, which DFT may not use (10 atoms): 16 s on 4 vCPUs (AMD EPYC).", "r²SCAN single point, 5 runs (10 atoms): from 12 s (180 k-points, light settings) to 26 s (500 k-points) on 4 vCPUs (AMD EPYC), summing to 90 s.", "r²SCAN relaxation (10 atoms, 216 k-points, 5 steps): 11 s on 16 vCPUs (AMD EPYC).", "r²SCAN single point with band energies (10 atoms, 252 k-points, bands at 189 k-points): 11 s on 16 vCPUs (AMD EPYC).", "r²SCAN single point with density of states (10 atoms, 108 k-points, 864-point k-mesh for the density of states): 11 s on 16 vCPUs (AMD EPYC).", "r²SCAN+SOC single point with density of states (10 atoms, 108 k-points, 864-point k-mesh for the density of states): 24 s on 16 vCPUs (AMD EPYC).", "Together these used 22 vCPU-minutes."]}}